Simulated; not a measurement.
{"formula": "La2RhPt3Zn4", "space_group": "P-4m2", "property": "electric field gradients and quadrupole couplings", "method": {"name": "r²SCAN", "program": "dft", "known_error": "These runs use's own PAW data, which differ from the ground state's."}, "notes": ["The gradients are for atoms at rest. Vzz is the tensor's principal value of largest size. A coupling is the size of eQVzz/h, for the isotope's tabulated quadrupole moment Q (Stone, IAEA, INDC(NDS)-0833, 2021). A site's number counts its element's sites in the structure's order.", "Spin–orbit coupling is left out, which can move the gradients at and beside Pt. In our tests it moved some heavy elements' by next to nothing, and Bi's in Bi₂Se₃ by over half."], "caution": "Some of these results are doubtful; see the notes after them.", "values": {"sites": {"La": {"Vzz_1e21_V_per_m2": 0.53, "asymmetry": 1.0, "isotope": "139La", "quadrupole_coupling_size_MHz": 2.62, "highest_NQR_line_MHz": 0.501}, "Rh": {"Vzz_1e21_V_per_m2": 9.04, "asymmetry": 0.0}, "Pt1": {"Vzz_1e21_V_per_m2": 28.3, "asymmetry": 0.0, "Vzz_axis": "along c"}, "Pt2": {"Vzz_1e21_V_per_m2": -12.8, "asymmetry": 0.03, "Vzz_axis": "along c (towards a neighbouring Zn)"}, "Zn1": {"Vzz_1e21_V_per_m2": null}, "Zn2": {"Vzz_1e21_V_per_m2": null}, "Zn3": {"Vzz_1e21_V_per_m2": -4.32, "asymmetry": 0.18, "isotope": "67Zn", "quadrupole_coupling_size_MHz": 12.7, "highest_NQR_line_MHz": 3.8}}}, "structure": {"cell": {"a": 4.291, "c": 10.372}, "sites": [["La", "2g", 0, 0.5, 0.2364], ["Rh", "1a", 0, 0, 0], ["Pt", "1b", 0.5, 0.5, 0], ["Pt", "2g", 0, 0.5, 0.6346], ["Zn", "1c", 0.5, 0.5, 0.5], ["Zn", "1d", 0, 0, 0.5], ["Zn", "2g", 0, 0.5, 0.875]], "relaxed_in": "r²SCAN", "starting_structure": "a calculated one from the Alexandria database"}, "ground_state": {"method": "r²SCAN", "program": "dft", "energy_above_hull_meV_per_atom": 20, "magnetic_order": "none"}, "notes_on_the_results": {"notes": ["In 10²¹ V/m², Vzz comes out as +0.12 (asymmetry 0.00) at Zn1 and +0.13 (asymmetry 0.00) at Zn2. That isn't given as a value, since it changes much with the k-points.", "By Löwdin's projections in the DFT code, Pt1's d orbitals hold 9.19 electrons, and dxy + dx²−y² − (dxz + dyz)/2 − dz² is −0.03, with z along the axis of Vzz; Pt2's d orbitals hold 9.29 electrons, and dxy + dx²−y² − (dxz + dyz)/2 − dz² is −0.01, with z along the axis of Vzz. These counts move charge from anions to cations, so they compare only between sites with like neighbours, and to about 0.03 electron. A positive imbalance makes Vzz more positive, but uneven p orbitals, which aren't counted, often outweigh it.", "The gradient at Pt1 and Pt2 is what is left of large parts that cancel.", "At La, Rh and Zn3, a coarser mesh of k-points may change the gradient by up to a quarter, or by 0.04 × 10²¹ V/m² where it is small.", "We haven't compared a gradient at Pt1 and Pt2 with measurement, so the known error doesn't cover it.", "Where the asymmetry is near 1, Vzz's sign and axis say little."]}, "run_times": {"this_property": ["r²SCAN single point with electric field gradients (10 atoms, 2,048 k-points): 4.4 min on 4 vCPUs (Intel Xeon).", "r²SCAN single point with electric field gradients on a coarser k-mesh as a check (10 atoms, 968 k-points): 98 s on 4 vCPUs (Intel Xeon).", "r²SCAN single point (10 atoms, 486 k-points): 52 s on 4 vCPUs (AMD EPYC).", "Together these used 28 vCPU-minutes."]}}